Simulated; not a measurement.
{"material": "Ag(111) on NaTaO₃(120) (orthorhombic perovskite structure)", "family": "metal films on oxides and halides", "design": {"metal": "Ag(111)", "substrate": "NaTaO3(120)"}, "interface": "Ag(111) on NaTaO₃(120) (orthorhombic perovskite structure)", "metal_structure": "fcc", "model": "A clean film on a clean face, at 0 K. It is strained to a common cell with at least six of its atoms to a layer, and never to a smaller one or a multiple of that, even where the two lattices match, so it usually meets the face at many different sites. The work of adhesion is the work to part them, or twice the metal's surface energy if that is less. The contact angle follows from it by the Young–Dupré equation.", "method": "r²SCAN+rVV10 with PAW at 450 eV, in the DFT code. The learned potential PET-MAD searched for the face's reconstruction and the film's placing, and DFT relaxed the lowest that it found, with the ceramic's lower half held and the film's outer layers rigid. There is no dipole correction. Each material's crystal and surface energy, and an insulator's band edges, were calculated once beforehand, and aren't among this design's timed runs.", "check_against_measurements": {"summary": "The work of adhesion was compared with published wetting, mostly read at second hand (Harding 1970, Ogino 1973, Li 1992, Gladkikh 2015, and others). Nearly all is of liquid drops, whose works were divided by 0.78, the median ratio of the liquids' measured tensions to the calculated surface energies. On 46 pairs, changes were 0.73 J/m² off, against 0.84 for predicting none, but changes of substrate alone were no better than predicting none, and Fe, Co and Ni on silica came out about 1 J/m² too low. So the least change is supported only for a change of metal. A single contact angle, fitted to all pairs, does better, at 0.60. Pairs that reacted in the laboratory were left out, though some are allowed here, such as Ti on MgO. The angle was not scored, and the height and the barrier are unchecked. Three pairs that were found later, on Y₂O₃ and BaTiO₃, were missed by 0.4 to 0.6 J/m², and leave those figures nearly as they are. Only 16 of the listed crystals were compared, so the rest are unchecked, as are films of Sb, Bi and compounds.", "properties": {"work of adhesion": {"bar": "missed, with an error in a change of 0.73 J/m² where at most 0.45 was allowed, and 73% of signs right where 80% were needed", "least_change_taken_as_resolved": "0.8 J/m²"}}, "failed": {"a work of adhesion's change between two substrates": "an error in a change of 0.68 J/m², against a bar of 0.45 and 0.60 for predicting no change"}}, "warnings": ["A barrier below about 1 eV may be no barrier at all, since r²SCAN's Fermi level stops near its own conduction edge, which lies up to 0.8 eV below HSE06's.", "There is no Hubbard U, and no spin unless the metal is a magnet, so electrons that pass to the oxide's cations are poorly described."], "work_of_adhesion_J_per_m2": 0.44, "work_to_part_J_per_m2": 0.44, "work_to_part_before_sides_relax_J_per_m2": 0.47, "work_to_part_by_PET_MAD_J_per_m2": 0.22, "given_back_as_sides_relax_J_per_m2": {"film": 0.01, "ceramic": 0.02}, "contact_angle_degrees": 130, "metal_surface_energy_J_per_m2": 1.24, "ceramic_surface_energy_mean_of_both_faces_J_per_m2": 1.39, "first_layer_above_highest_ceramic_atom_angstrom": 2.13, "first_layer_to_nearest_ceramic_atom": {"Ag–O": {"least_angstrom": 2.4, "mean_angstrom": 3.11, "film_atoms": 20, "film_atoms_near_the_least": 7, "near_means_within_angstrom": 0.35}, "Ag–Na": {"least_angstrom": 2.97, "mean_angstrom": 3.73, "film_atoms": 20, "film_atoms_near_the_least": 5, "near_means_within_angstrom": 0.35}, "Ag–Ta": {"least_angstrom": 3.79, "mean_angstrom": 4.28, "film_atoms": 20, "film_atoms_near_the_least": 9, "near_means_within_angstrom": 0.35}}, "in_the_top_angstrom_of_a_cell_of_the_bare_face": "2 O and 2 Na", "area_angstrom2": 146.3, "film_principal_strains": [0.0686, -0.0483], "angle_as_laid_between_film_shortest_in_plane_bond_and_face_shortest_repeat_degrees": 12.7, "k_mesh": [3, 2, 1], "electron_barrier_with_HSE06_edges_eV": 0.1, "ceramic_HSE06_gap_on_its_mesh_eV": 4.28, "barrier_range_over_the_middle_atoms_eV": 0.57, "barrier_definition": "The bulk's HSE06 conduction edge, lined up on the electrostatic potential at the slab's middle atoms, less the slab's r²SCAN+rVV10 Fermi level. The range is the span of those atoms' line-ups. That span is between single sites of a thin, relaxed slab, and isn't the mean's error. In 173 test designs the innermost atoms alone moved the mean by at most about 0.25 eV.", "bulk_HSE06_and_r2SCAN_edges_seconds_on_16_CPUs": 293, "crystals": ["NaTaO₃ is indexed in Pnma, with a = 5.504 Å, b = 7.742 Å, c = 5.435 Å, as DFT relaxed it. It started from the Crystallography Open Database's entry 2310716, which PET-MAD relaxed first."], "structure_relaxed_by_PET_MAD": {"cell_angstrom": [[0.0, -10.87, 0.0], [13.458, -5.435, 0.0], [0.0, 0.0, 30.535]], "elements": ["O", "O", "O", "O", "Na", "Na", "O", "O", "Ta", "Ta", "Ta", "Ta", "O", "O", "Na", "Na", "O", "O", "O", "O", "O", "O", "O", "O", "Na", "Na", "O", "O", "Ta", "Ta", "Ta", "Ta", "O", "O", "Na", "Na", "O", "O", "O", "O", "O", "O", "O", "O", "Na", "Na", "O", "O", "Ta", "Ta", "Ta", "Ta", "O", "O", "Na", "Na", "O", "O", "O", "O", "O", "O", "O", "O", "Na", "Na", "O", "O", "Ta", "Ta", "Ta", "Ta", "O", "O", "Na", "Na", "O", "O", "O", "O", "O", "O", "O", "O", "Na", "Na", "O", "O", "Ta", "Ta", "Ta", "Ta", "O", "O", "Na", "Na", "O", "O", "O", "O", "O", "O", "O", "O", "Na", "Na", "O", "O", "Ta", "Ta", "Ta", "Ta", "O", "O", "Na", "Na", "O", "O", "O", "O", "Ag", "Ag", "Ag", "Ag", "Ag", "Ag", "Ag", "Ag", "Ag", "Ag", "Ag", "Ag", "Ag", "Ag", "Ag", "Ag", "Ag", "Ag", "Ag", "Ag", "Ag", "Ag", "Ag", "Ag", "Ag", "Ag", "Ag", "Ag", "Ag", "Ag", "Ag", "Ag", "Ag", "Ag", "Ag", "Ag", "Ag", "Ag", "Ag", "Ag", "Ag", "Ag", "Ag", "Ag", "Ag", "Ag", "Ag", "Ag", "Ag", "Ag", "Ag", "Ag", "Ag", "Ag", "Ag", "Ag", "Ag", "Ag", "Ag", "Ag", "Ag", "Ag", "Ag", "Ag", "Ag", "Ag", "Ag", "Ag", "Ag", "Ag", "Ag", "Ag", "Ag", "Ag", "Ag", "Ag", "Ag", "Ag", "Ag", "Ag"], "positions_angstrom": [[12.716, -8.092, 5.554], [12.716, -13.527, 5.554], [5.953, -8.476, 5.5], [5.953, -3.041, 5.5], [10.524, -8.106, 6.199], [10.524, -13.541, 6.199], [3.588, -6.007, 6.743], [3.588, -11.441, 6.743], [6.858, -8.115, 6.979], [6.858, -13.55, 6.979], [0.262, -8.108, 7.012], [0.262, -2.673, 7.012], [10.336, -10.326, 6.775], [10.336, -4.891, 6.775], [3.781, -8.226, 6.118], [3.781, -2.792, 6.118], [8.191, -6.785, 6.868], [8.191, -12.22, 6.868], [1.773, -9.252, 7.057], [1.773, -3.817, 7.057], [0.773, -6.357, 7.476], [0.773, -0.923, 7.476], [7.652, -9.653, 7.7], [7.652, -4.218, 7.7], [12.231, -5.42, 8.257], [12.231, -10.854, 8.257], [5.58, -7.69, 8.258], [5.58, -2.256, 8.258], [9.204, -10.899, 8.034], [9.204, -5.464, 8.034], [2.504, -10.9, 8.044], [2.504, -5.466, 8.044], [12.582, -8.591, 8.396], [12.582, -14.026, 8.396], [5.71, -10.842, 8.475], [5.71, -5.407, 8.475], [10.265, -6.972, 8.657], [10.265, -12.407, 8.657], [3.756, -9.712, 8.953], [3.756, -4.277, 8.953], [3.012, -6.991, 9.247], [3.012, -1.557, 9.247], [10.068, -9.651, 9.373], [10.068, -4.216, 9.373], [1.124, -8.166, 10.043], [1.124, -2.732, 10.043], [7.855, -5.895, 9.793], [7.855, -11.33, 9.793], [11.182, -8.152, 9.986], [11.182, -13.587, 9.986], [4.419, -8.152, 9.982], [4.419, -2.717, 9.982], [1.217, -10.447, 9.888], [1.217, -5.012, 9.888], [8.068, -8.221, 10.107], [8.068, -13.656, 10.107], [12.371, -6.576, 10.298], [12.371, -12.01, 10.298], [5.993, -9.293, 10.545], [5.993, -3.858, 10.545], [5.315, -6.581, 10.828], [5.316, -12.016, 10.826], [12.353, -9.325, 11.036], [12.356, -14.755, 11.035], [3.238, -5.489, 11.222], [3.238, -10.926, 11.222], [10.103, -7.742, 11.463], [10.103, -13.174, 11.462], [0.113, -10.86, 11.316], [0.114, -5.424, 11.318], [6.875, -10.876, 11.318], [6.873, -5.444, 11.321], [3.458, -8.597, 11.547], [3.461, -3.157, 11.551], [10.169, -10.878, 11.298], [10.163, -5.45, 11.284], [1.234, -6.93, 11.968], [1.241, -1.492, 11.962], [8.276, -9.704, 12.104], [8.276, -4.271, 12.111], [7.559, -6.971, 12.403], [7.566, -12.399, 12.398], [1.042, -9.699, 12.668], [1.044, -4.256, 12.665], [5.576, -8.121, 12.846], [5.582, -2.68, 12.844], [12.186, -5.865, 12.972], [12.209, -11.29, 13.005], [2.081, -8.177, 13.266], [2.08, -2.732, 13.271], [8.795, -8.194, 13.272], [8.796, -13.624, 13.266], [5.708, -10.421, 13.117], [5.705, -4.977, 13.117], [12.489, -8.145, 13.042], [12.487, -13.575, 13.042], [3.634, -6.91, 13.669], [3.644, -1.484, 13.694], [10.53, -9.106, 13.914], [10.525, -14.538, 13.906], [9.582, -6.541, 14.257], [9.607, -11.976, 14.249], [3.156, -9.492, 14.436], [3.135, -4.058, 14.446], [7.563, -5.485, 15.026], [7.582, -10.969, 14.994], [0.962, -7.666, 14.571], [0.954, -2.202, 14.561], [4.449, -10.832, 14.397], [4.434, -5.393, 14.386], [11.079, -10.829, 14.385], [11.062, -5.4, 14.355], [7.725, -8.684, 14.612], [7.712, -3.212, 14.608], [0.858, -10.789, 14.993], [0.872, -5.392, 14.981], [5.387, -5.744, 15.895], [5.421, -11.157, 15.904], [12.126, -10.84, 15.873], [12.117, -5.405, 15.826], [15.411, -16.672, 18.019], [14.697, -13.642, 17.929], [14.042, -21.55, 18.053], [13.406, -18.588, 17.972], [18.084, -17.785, 17.95], [17.345, -14.695, 18.005], [16.695, -22.614, 17.984], [16.056, -19.662, 17.95], [20.807, -18.872, 17.951], [20.071, -15.809, 18.006], [19.429, -23.729, 17.964], [18.758, -20.719, 17.974], [23.449, -19.911, 17.972], [22.752, -16.911, 17.986], [22.1, -24.803, 17.918], [21.49, -21.845, 18.079], [12.71, -15.561, 17.99], [25.462, -18.02, 17.959], [24.775, -25.855, 17.953], [24.132, -22.922, 17.971], [15.092, -18.326, 20.345], [14.408, -15.314, 20.32], [13.726, -12.343, 20.339], [13.047, -20.204, 20.34], [17.783, -19.4, 20.295], [17.124, -16.426, 20.328], [16.417, -13.407, 20.348], [15.758, -21.298, 20.352], [20.46, -20.478, 20.343], [19.804, -17.507, 20.313], [19.102, -14.495, 20.324], [18.452, -22.386, 20.323], [23.181, -21.584, 20.357], [22.494, -18.587, 20.34], [21.8, -15.584, 20.326], [21.137, -23.497, 20.348], [25.862, -22.665, 20.32], [25.18, -19.672, 20.306], [24.503, -16.675, 20.318], [23.833, -24.568, 20.309], [14.794, -19.964, 22.682], [14.121, -16.975, 22.682], [13.448, -13.986, 22.682], [12.775, -10.997, 22.682], [17.485, -21.051, 22.682], [16.812, -18.062, 22.682], [16.139, -15.073, 22.682], [15.467, -12.084, 22.682], [20.177, -22.138, 22.682], [19.504, -19.149, 22.682], [18.831, -16.16, 22.682], [18.158, -13.17, 22.682], [22.868, -23.225, 22.682], [22.196, -20.236, 22.682], [21.523, -17.247, 22.682], [20.85, -14.258, 22.682], [25.56, -24.312, 22.682], [24.887, -21.323, 22.682], [24.214, -18.334, 22.682], [23.541, -15.344, 22.682], [15.691, -16.703, 25.035], [15.018, -13.714, 25.035], [14.345, -21.594, 25.035], [13.672, -18.605, 25.035], [18.382, -17.79, 25.035], [17.71, -14.801, 25.035], [17.037, -22.681, 25.035], [16.364, -19.692, 25.035], [21.074, -18.877, 25.035], [20.401, -15.888, 25.035], [19.728, -23.768, 25.035], [19.055, -20.779, 25.035], [23.766, -19.964, 25.035], [23.093, -16.975, 25.035], [22.42, -24.855, 25.035], [21.747, -21.866, 25.035], [12.999, -15.616, 25.035], [25.784, -18.062, 25.035], [25.111, -25.942, 25.035], [24.438, -22.953, 25.035]]}, "structure_relaxed_by_DFT": {"cell_angstrom": [[0.0, -10.87, 0.0], [13.458, -5.435, 0.0], [0.0, 0.0, 30.535]], "elements": ["O", "O", "O", "O", "Na", "Na", "O", "O", "Ta", "Ta", "Ta", "Ta", "O", "O", "Na", "Na", "O", "O", "O", "O", "O", "O", "O", "O", "Na", "Na", "O", "O", "Ta", "Ta", "Ta", "Ta", "O", "O", "Na", "Na", "O", "O", "O", "O", "O", "O", "O", "O", "Na", "Na", "O", "O", "Ta", "Ta", "Ta", "Ta", "O", "O", "Na", "Na", "O", "O", "O", "O", "O", "O", "O", "O", "Na", "Na", "O", "O", "Ta", "Ta", "Ta", "Ta", "O", "O", "Na", "Na", "O", "O", "O", "O", "O", "O", "O", "O", "Na", "Na", "O", "O", "Ta", "Ta", "Ta", "Ta", "O", "O", "Na", "Na", "O", "O", "O", "O", "O", "O", "O", "O", "Na", "Na", "O", "O", "Ta", "Ta", "Ta", "Ta", "O", "O", "Na", "Na", "O", "O", "O", "O", "Ag", "Ag", "Ag", "Ag", "Ag", "Ag", "Ag", "Ag", "Ag", "Ag", "Ag", "Ag", "Ag", "Ag", "Ag", "Ag", "Ag", "Ag", "Ag", "Ag", "Ag", "Ag", "Ag", "Ag", "Ag", "Ag", "Ag", "Ag", "Ag", "Ag", "Ag", "Ag", "Ag", "Ag", "Ag", "Ag", "Ag", "Ag", "Ag", "Ag", "Ag", "Ag", "Ag", "Ag", "Ag", "Ag", "Ag", "Ag", "Ag", "Ag", "Ag", "Ag", "Ag", "Ag", "Ag", "Ag", "Ag", "Ag", "Ag", "Ag", "Ag", "Ag", "Ag", "Ag", "Ag", "Ag", "Ag", "Ag", "Ag", "Ag", "Ag", "Ag", "Ag", "Ag", "Ag", "Ag", "Ag", "Ag", "Ag", "Ag"], "positions_angstrom": [[12.716, -8.092, 5.554], [12.716, -13.527, 5.554], [5.953, -8.476, 5.5], [5.953, -3.041, 5.5], [10.524, -8.106, 6.199], [10.524, -13.541, 6.199], [3.588, -6.007, 6.743], [3.588, -11.441, 6.743], [6.858, -8.115, 6.979], [6.858, -13.55, 6.979], [0.262, -8.108, 7.012], [0.262, -2.673, 7.012], [10.336, -10.326, 6.775], [10.336, -4.891, 6.775], [3.781, -8.226, 6.118], [3.781, -2.792, 6.118], [8.191, -6.785, 6.868], [8.191, -12.22, 6.868], [1.773, -9.252, 7.057], [1.773, -3.817, 7.057], [0.773, -6.357, 7.476], [0.773, -0.923, 7.476], [7.652, -9.653, 7.7], [7.652, -4.218, 7.7], [12.231, -5.42, 8.257], [12.231, -10.854, 8.257], [5.58, -7.69, 8.258], [5.58, -2.256, 8.258], [9.204, -10.899, 8.034], [9.204, -5.464, 8.034], [2.504, -10.9, 8.044], [2.504, -5.466, 8.044], [12.582, -8.591, 8.396], [12.582, -14.026, 8.396], [5.71, -10.842, 8.475], [5.71, -5.407, 8.475], [10.265, -6.972, 8.657], [10.265, -12.407, 8.657], [3.756, -9.712, 8.953], [3.756, -4.277, 8.953], [3.012, -6.991, 9.247], [3.012, -1.557, 9.247], [10.068, -9.651, 9.373], [10.068, -4.216, 9.373], [1.124, -8.166, 10.043], [1.124, -2.732, 10.043], [7.855, -5.895, 9.793], [7.855, -11.33, 9.793], [11.182, -8.152, 9.986], [11.182, -13.587, 9.986], [4.419, -8.152, 9.982], [4.419, -2.717, 9.982], [1.217, -10.447, 9.888], [1.217, -5.012, 9.888], [8.068, -8.221, 10.107], [8.068, -13.656, 10.107], [12.371, -6.576, 10.298], [12.371, -12.01, 10.298], [5.993, -9.293, 10.545], [5.993, -3.858, 10.545], [5.303, -6.577, 10.794], [5.305, -12.013, 10.793], [12.364, -9.308, 11.026], [12.368, -14.738, 11.025], [3.226, -5.505, 11.246], [3.227, -10.942, 11.247], [10.087, -7.737, 11.432], [10.087, -13.171, 11.433], [0.114, -10.866, 11.327], [0.116, -5.432, 11.329], [6.877, -10.874, 11.327], [6.876, -5.442, 11.33], [3.448, -8.596, 11.528], [3.45, -3.161, 11.529], [10.185, -10.883, 11.298], [10.178, -5.451, 11.289], [1.181, -6.961, 11.946], [1.184, -1.524, 11.938], [8.29, -9.723, 12.075], [8.287, -4.29, 12.085], [7.538, -7.002, 12.356], [7.546, -12.432, 12.35], [1.091, -9.737, 12.661], [1.088, -4.294, 12.66], [5.551, -8.102, 12.888], [5.56, -2.666, 12.886], [12.149, -5.844, 12.932], [12.164, -11.275, 12.954], [2.075, -8.178, 13.278], [2.071, -2.731, 13.278], [8.776, -8.2, 13.271], [8.776, -13.625, 13.27], [5.718, -10.418, 13.065], [5.718, -4.984, 13.075], [12.486, -8.133, 13.066], [12.486, -13.568, 13.07], [3.519, -6.768, 13.561], [3.528, -1.338, 13.565], [10.507, -9.094, 13.886], [10.501, -14.529, 13.885], [9.544, -6.552, 14.21], [9.562, -11.987, 14.214], [3.267, -9.328, 14.435], [3.245, -3.896, 14.443], [7.554, -5.498, 15.105], [7.599, -10.97, 15.162], [0.904, -7.7, 14.541], [0.898, -2.238, 14.531], [4.448, -10.789, 14.351], [4.432, -5.349, 14.351], [11.039, -10.83, 14.355], [11.026, -5.4, 14.334], [7.661, -8.702, 14.558], [7.646, -3.233, 14.555], [0.833, -10.867, 15.132], [0.847, -5.455, 15.087], [5.365, -5.839, 15.81], [5.396, -11.285, 15.798], [12.097, -10.867, 15.809], [12.089, -5.444, 15.779], [15.416, -16.667, 17.977], [14.704, -13.653, 17.88], [14.049, -21.541, 18.043], [13.409, -18.586, 17.938], [18.084, -17.784, 17.911], [17.351, -14.694, 17.949], [16.69, -22.61, 17.929], [16.057, -19.662, 17.879], [20.806, -18.866, 17.916], [20.067, -15.802, 18.004], [19.439, -23.737, 17.925], [18.763, -20.719, 17.94], [23.443, -19.9, 17.922], [22.753, -16.906, 17.946], [22.108, -24.817, 17.863], [21.492, -21.839, 18.035], [12.707, -15.548, 17.969], [25.472, -18.023, 17.928], [24.779, -25.852, 17.913], [24.132, -22.928, 17.927], [15.104, -18.319, 20.267], [14.421, -15.307, 20.257], [13.74, -12.339, 20.271], [13.055, -20.193, 20.277], [17.786, -19.388, 20.232], [17.136, -16.414, 20.258], [16.424, -13.394, 20.27], [15.777, -21.287, 20.283], [20.472, -20.473, 20.274], [19.813, -17.502, 20.253], [19.104, -14.48, 20.266], [18.461, -22.38, 20.25], [23.195, -21.573, 20.281], [22.5, -18.574, 20.269], [21.814, -15.575, 20.268], [21.15, -23.488, 20.271], [25.871, -22.657, 20.253], [25.181, -19.659, 20.248], [24.516, -16.665, 20.249], [23.837, -24.555, 20.246], [14.795, -19.955, 22.588], [14.122, -16.966, 22.588], [13.45, -13.976, 22.588], [12.777, -10.987, 22.588], [17.487, -21.042, 22.588], [16.814, -18.052, 22.588], [16.141, -15.063, 22.588], [15.468, -12.074, 22.588], [20.178, -22.129, 22.588], [19.506, -19.14, 22.588], [18.833, -16.15, 22.588], [18.16, -13.161, 22.588], [22.87, -23.216, 22.588], [22.197, -20.226, 22.588], [21.524, -17.237, 22.588], [20.851, -14.248, 22.588], [25.562, -24.302, 22.588], [24.889, -21.313, 22.588], [24.216, -18.324, 22.588], [23.543, -15.335, 22.588], [15.692, -16.694, 24.941], [15.02, -13.705, 24.941], [14.347, -21.585, 24.941], [13.674, -18.596, 24.941], [18.384, -17.781, 24.941], [17.711, -14.792, 24.941], [17.038, -22.672, 24.941], [16.365, -19.683, 24.941], [21.076, -18.868, 24.941], [20.403, -15.879, 24.941], [19.73, -23.759, 24.941], [19.057, -20.77, 24.941], [23.767, -19.955, 24.941], [23.094, -16.966, 24.941], [22.421, -24.846, 24.941], [21.748, -21.857, 24.941], [13.001, -15.607, 24.941], [25.786, -18.052, 24.941], [25.113, -25.933, 24.941], [24.44, -22.944, 24.941]]}, "run_times": ["search of a film's placings with PET-MAD (200 atoms): 100 s on 16 vCPUs (Intel Xeon).", "r²SCAN+rVV10 relaxation of a slab, 5 runs (80 to 200 atoms): 122 to 1,395 s each on 16 vCPUs (AMD EPYC, Intel Xeon).", "r²SCAN+rVV10 levels of a slab (200 atoms): 676 s on 16 vCPUs (Intel Xeon)."]}